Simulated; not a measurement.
{"material": "amorphous SiO₂/largely crystalline HfO₂ with an oxide layer of 75% Al and 25% Ga", "family": "dipole layers between amorphous silica and largely crystalline hafnia", "design": {"dopant": "Ga", "codopant": "Al", "share": 75}, "added_cations_1e14_per_cm2": {"Al": 5.44, "Ga": 1.81}, "method": "Learned potentials made this structure. NEP89 quenched the two films, and PET-MAD relaxed them, and then, with every mass set to 25 u, melted the middle of the stack at 5000 K, held it at 3200 K for 4.5 ps, cooled it to 1400 K in 9 ps and then to 100 K, and relaxed it. r²SCAN at 500 eV (PAW, Γ point, dipole correction) then relaxed it for up to 12 steps, towards 0.12 eV/Å. Atoms tagged 0 stayed where the potentials put them, and those tagged 2 moved as one body. The undoped stacks' and crystalline oxides' values were calculated beforehand in the DFT code, with the same PAW files. A threshold shift is the vacuum step of a blank, which is the same stack with a layer of HfO₂, less this stack's.", "check_against_measurements": "This method missed its check: for six elements, differences between mean shifts were 0.32 V off, where 0.25 was allowed and predicting no change gives 0.44. That supports a large change's direction, and not its size. The other quantities are unchecked. Measured with Al alone, in other stacks: +40 mV for each 10¹⁴/cm² (Suarez-Segovia et al., IEEE Electron Device Letters), and +0.12 V for 0.56 nm of its oxide (Zheng et al., IEEE Transactions on Electron Devices, 2022). No measured shift was compared for Ga.", "limits": "There is no silicon channel, gate metal or fixed charge, and the layer was put at the interface by hand. The potentials have no explicit long-range electrostatics. PET-MAD's energies favour large dipoles more than r²SCAN's do, so it probably exaggerates differences between layers. The slab's free faces can set its gap. The melt's height is fixed by an assumed volume for each oxide, which the added thickness mostly repeats.", "note": "This is one small glass. Its step scatters from glass to glass by 0.6 to 1.2 V, depending on the layer, so only the mean of many is a prediction. A state's shares are as the DFT code divides it among the atoms, and another division would give other shares.", "zero_of_the_shifts": "The blank only adds HfO₂ to HfO₂, which should shift nothing, yet its vacuum step lies 0.26 ± 0.05 V from that of the stack with no layer, for an unknown cause. So the zero of these shifts is unsure by about that much, and those from the blank were mostly more negative than the measured ones.", "threshold_shift_of_all_cells_V": {"mean": 0.193, "standard_error": 0.076, "cells": 128, "mean_from_the_stack_with_no_layer": 0.458}, "r2SCAN": {"vacuum_step_hafnia_less_silica_eV": -2.227, "slab_gap_eV": 4.261, "highest_filled_state_shares": {"O": 0.96, "Si": 0.03, "Hf": 0.01, "Al": 0.0, "Ga": 0.01}, "lowest_empty_state_shares": {"O": 0.41, "Si": 0.0, "Hf": 0.59, "Al": 0.0, "Ga": 0.0}, "threshold_shift_V": 0.726, "largest_force_left_eV_per_angstrom": 0.106, "dopants": {"Al": {"effective_coordination_number": 4.24, "oxygen_bond_angstrom": 1.833, "share_of_its_oxygens_on_Si": 0.42, "share_of_its_oxygens_on_Hf": 0.47}, "Ga": {"effective_coordination_number": 4.01, "oxygen_bond_angstrom": 1.865, "share_of_its_oxygens_on_Si": 0.44, "share_of_its_oxygens_on_Hf": 0.67}}, "Si_O_Si_bridges": 41, "oxygens_on_one_Si": 14, "O_O_bonds": 0}, "structure_from_the_learned_potentials": {"cell_angstrom": [10.5, 10.5, 28.0], "elements": "O Si O O O O Si O O O Si O O O Si O O Si O Si O Si O O O Si O Si Si O Si Si O O O O Si O O O O O Si O O O O O Si Si Si Si O O O O O O O O Si O O Si Si Si O O Si O Si O O Hf O Hf Hf Hf Hf O Hf O Hf Hf O O Hf O Hf O Hf O Hf O O Hf O O O Hf O Hf O O O O O O O O O O Hf O O O O O O O O O O O Hf Hf Hf O Hf O O Hf O O O O Hf O Hf O Hf O O O O O Al O Al O O Al O O O O O O O Ga Al Al Ga Al", "tags": "01010000100110100100010101110100001000111101111011010101101111101001001111221122122112121211222211111221222112212122211112221221111212111222212111111111111111111111", "positions_angstrom": [[2.121, 7.28, 5.06], [5.715, 8.38, 9.715], [10.264, 1.556, 7.795], [4.92, 8.048, 13.575], [2.691, 8.242, 7.549], [8.355, 8.876, 6.614], [4.831, 10.38, 5.944], [0.05, 10.174, 5.834], [6.281, 1.379, 10.623], [6.27, 8.581, 8.182], [0.687, 0.964, 6.571], [0.932, 8.502, 12.188], [10.356, 2.998, 11.863], [10.127, 7.461, 5.431], [0.587, 7.348, 11.161], [0.096, 8.623, 7.847], [5.405, 4.219, 6.21], [4.585, 5.756, 9.863], [1.073, 3.748, 7.4], [0.381, 2.865, 8.554], [3.674, 9.359, 5.365], [9.191, 3.364, 10.776], [3.021, 3.514, 5.537], [9.467, 7.45, 10.95], [0.8, 4.905, 5.076], [3.615, 8.476, 14.615], [3.491, 2.893, 14.389], [4.741, 2.07, 13.77], [0.868, 6.426, 5.644], [5.409, 5.046, 11.012], [1.425, 3.586, 5.824], [3.498, 0.993, 8.166], [4.831, 1.484, 5.47], [4.603, 10.494, 7.536], [7.789, 8.27, 12.916], [6.742, 6.724, 6.453], [9.913, 8.779, 6.384], [4.023, 2.496, 7.768], [3.664, 0.947, 9.793], [1.314, 2.253, 9.739], [8.686, 1.884, 10.339], [8.133, 4.312, 11.485], [6.857, 8.356, 6.696], [3.061, 5.265, 10.131], [0.986, 5.836, 11.638], [9.84, 3.86, 9.348], [4.477, 7.375, 9.86], [1.055, 6.288, 7.262], [2.404, 5.015, 11.604], [8.181, 8.335, 11.268], [1.317, 7.613, 8.152], [6.468, 7.56, 13.771], [0.813, 2.128, 5.421], [1.356, 7.498, 9.737], [2.126, 0.716, 7.314], [2.543, 9.559, 14.078], [1.439, 0.885, 12.103], [6.137, 9.443, 5.7], [6.939, 7.66, 10.52], [6.596, 5.938, 13.627], [4.851, 0.677, 10.881], [4.484, 1.192, 12.41], [2.338, 3.408, 11.816], [5.452, 5.758, 6.823], [7.745, 0.935, 11.211], [3.242, 7.932, 6.032], [4.287, 6.706, 6.216], [5.23, 9.618, 10.648], [4.372, 2.923, 6.225], [5.309, 5.519, 8.43], [1.256, 2.286, 11.386], [7.804, 1.202, 12.795], [4.395, 4.577, 19.252], [8.366, 5.893, 17.671], [2.682, 3.349, 20.919], [4.432, 4.763, 21.405], [0.961, 7.202, 16.179], [9.889, 3.192, 18.883], [4.432, 10.01, 21.418], [6.186, 5.875, 21.125], [6.082, 8.93, 18.83], [9.681, 3.345, 20.923], [0.932, 4.76, 21.405], [1.116, 0.662, 16.883], [4.744, 7.508, 18.437], [2.682, 0.623, 21.122], [9.581, 8.795, 18.788], [4.431, 8.636, 22.89], [4.188, 5.741, 17.598], [7.928, 3.388, 22.878], [2.92, 4.775, 14.756], [0.348, 2.04, 15.716], [9.683, 2.094, 22.507], [2.681, 8.597, 20.935], [4.428, 3.391, 22.876], [0.933, 10.009, 21.418], [0.963, 9.49, 19.327], [6.325, 5.145, 17.568], [7.676, 7.682, 18.344], [2.743, 8.594, 18.676], [1.018, 4.295, 19.338], [7.934, 4.761, 21.408], [0.932, 6.195, 22.936], [4.299, 9.833, 19.296], [4.433, 0.952, 22.935], [6.179, 3.351, 20.921], [6.18, 8.598, 20.935], [9.992, 8.012, 15.212], [8.1, 4.576, 19.298], [0.933, 0.951, 22.937], [0.935, 3.389, 22.876], [10.118, 7.09, 17.829], [2.682, 7.342, 22.514], [1.694, 9.103, 16.916], [7.938, 6.195, 22.938], [9.682, 0.618, 21.127], [6.184, 0.623, 21.124], [5.173, 1.007, 15.004], [4.722, 5.328, 15.61], [3.195, 5.459, 12.951], [9.962, 10.396, 13.912], [9.683, 5.873, 21.12], [9.68, 8.594, 20.934], [4.432, 6.196, 22.934], [6.291, 3.404, 18.696], [7.931, 10.008, 21.42], [6.182, 2.099, 22.506], [8.024, 2.153, 18.4], [2.737, 3.015, 18.685], [7.898, 9.965, 19.302], [8.646, 3.096, 14.824], [2.683, 2.099, 22.504], [4.697, 2.132, 18.665], [2.681, 5.875, 21.12], [2.911, 4.17, 17.106], [3.007, 1.326, 17.088], [6.577, 4.404, 15.406], [7.932, 0.95, 22.94], [9.684, 7.341, 22.514], [0.932, 8.636, 22.89], [6.184, 7.344, 22.516], [9.673, 10.296, 17.41], [7.928, 8.635, 22.892], [4.502, 9.069, 15.845], [0.909, 5.049, 15.278], [0.9, 1.851, 18.523], [8.802, 9.123, 14.582], [9.692, 4.255, 17.233], [1.121, 9.975, 13.066], [7.017, 8.439, 15.097], [2.751, 7.124, 15.106], [6.033, 9.958, 15.522], [7.898, 0.237, 15.407], [6.143, 10.5, 17.292], [2.391, 6.784, 17.874], [6.028, 2.82, 16.645], [8.055, 5.643, 15.778], [8.23, 9.902, 10.906], [5.912, 3.308, 13.604], [8.0, 0.63, 17.39], [4.802, 1.479, 16.918], [8.812, 1.393, 14.211], [6.547, 4.576, 12.253], [10.164, 3.714, 15.598]]}, "structure_after_r2SCAN": {"cell_angstrom": [10.5, 10.5, 28.0], "elements": "O Si O O O O Si O O O Si O O O Si O O Si O Si O Si O O O Si O Si Si O Si Si O O O O Si O O O O O Si O O O O O Si Si Si Si O O O O O O O O Si O O Si Si Si O O Si O Si O O Hf O Hf Hf Hf Hf O Hf O Hf Hf O O Hf O Hf O Hf O Hf O O Hf O O O Hf O Hf O O O O O O O O O O Hf O O O O O O O O O O O Hf Hf Hf O Hf O O Hf O O O O Hf O Hf O Hf O O O O O Al O Al O O Al O O O O O O O Ga Al Al Ga Al", "tags": "01010000100110100100010101110100001000111101111011010101101111101001001111221122122112121211222211111221222112212122211112221221111212111222212111111111111111111111", "positions_angstrom": [[2.121, 7.28, 5.06], [5.732, 8.29, 9.703], [10.264, 1.556, 7.795], [5.215, 8.044, 13.348], [2.691, 8.242, 7.549], [8.355, 8.876, 6.614], [4.831, 10.38, 5.944], [0.05, 10.174, 5.834], [6.372, 1.257, 10.378], [6.27, 8.581, 8.182], [0.687, 0.964, 6.571], [0.959, 8.344, 12.159], [10.394, 2.725, 11.854], [10.127, 7.461, 5.431], [0.638, 7.223, 11.091], [0.096, 8.623, 7.847], [5.405, 4.219, 6.21], [4.578, 5.668, 9.841], [1.073, 3.748, 7.4], [0.381, 2.865, 8.554], [3.674, 9.359, 5.365], [9.284, 3.268, 10.764], [3.021, 3.514, 5.537], [9.547, 7.343, 10.744], [0.8, 4.905, 5.076], [3.912, 8.426, 14.383], [3.771, 2.823, 14.215], [5.018, 2.008, 13.608], [0.868, 6.426, 5.644], [5.414, 4.835, 10.903], [1.425, 3.586, 5.824], [3.498, 0.993, 8.166], [4.831, 1.484, 5.47], [4.603, 10.494, 7.536], [8.037, 8.271, 12.736], [6.742, 6.724, 6.453], [9.913, 8.779, 6.384], [4.023, 2.496, 7.768], [3.694, 0.908, 9.779], [1.368, 2.224, 9.679], [8.745, 1.861, 10.169], [8.29, 4.249, 11.495], [6.857, 8.356, 6.696], [3.058, 5.137, 10.014], [1.006, 5.707, 11.571], [9.937, 3.885, 9.403], [4.502, 7.284, 9.948], [1.055, 6.288, 7.262], [2.436, 4.915, 11.5], [8.298, 8.271, 11.067], [1.317, 7.613, 8.152], [6.742, 7.518, 13.577], [0.813, 2.128, 5.421], [1.455, 7.449, 9.721], [2.126, 0.716, 7.314], [2.807, 9.466, 13.825], [1.66, 0.73, 11.907], [6.137, 9.443, 5.7], [6.984, 7.568, 10.479], [6.855, 5.909, 13.408], [4.946, 0.607, 10.761], [4.681, 1.148, 12.28], [2.341, 3.329, 11.806], [5.452, 5.758, 6.823], [7.83, 0.826, 10.965], [3.242, 7.932, 6.032], [4.287, 6.706, 6.216], [5.272, 9.536, 10.624], [4.372, 2.923, 6.225], [5.309, 5.519, 8.43], [1.35, 2.155, 11.31], [7.919, 1.025, 12.56], [4.84, 4.513, 18.924], [8.782, 5.818, 17.331], [3.13, 3.26, 20.573], [4.88, 4.674, 21.059], [1.298, 7.136, 15.868], [10.302, 3.109, 18.542], [4.88, 9.922, 21.072], [6.634, 5.786, 20.778], [6.523, 8.828, 18.504], [10.129, 3.256, 20.577], [1.38, 4.672, 21.059], [1.498, 0.614, 16.529], [5.189, 7.425, 18.106], [3.13, 0.534, 20.776], [10.034, 8.726, 18.433], [4.879, 8.548, 22.544], [4.593, 5.678, 17.294], [8.376, 3.299, 22.531], [3.237, 4.704, 14.547], [0.774, 2.03, 15.404], [10.131, 2.006, 22.16], [3.129, 8.508, 20.589], [4.876, 3.302, 22.529], [1.381, 9.92, 21.072], [1.404, 9.428, 18.988], [6.76, 5.064, 17.232], [8.131, 7.622, 17.998], [3.184, 8.554, 18.297], [1.442, 4.206, 18.997], [8.382, 4.672, 21.062], [1.38, 6.106, 22.589], [4.747, 9.751, 18.966], [4.881, 0.863, 22.589], [6.627, 3.262, 20.575], [6.628, 8.51, 20.589], [10.283, 7.972, 14.991], [8.527, 4.506, 18.967], [1.381, 0.862, 22.59], [1.383, 3.301, 22.529], [10.553, 6.982, 17.547], [3.13, 7.253, 22.168], [2.038, 9.035, 16.583], [8.386, 6.106, 22.592], [10.13, 0.529, 20.781], [6.632, 0.534, 20.778], [5.488, 0.933, 14.796], [5.083, 5.25, 15.331], [3.356, 5.408, 12.731], [10.212, 10.352, 13.684], [10.131, 5.784, 20.774], [10.128, 8.506, 20.587], [4.88, 6.107, 22.588], [6.708, 3.333, 18.375], [8.379, 9.92, 21.074], [6.63, 2.01, 22.159], [8.434, 2.076, 18.078], [3.125, 2.925, 18.366], [8.346, 9.89, 18.958], [8.946, 2.97, 14.566], [3.131, 2.011, 22.158], [5.102, 2.064, 18.395], [3.129, 5.786, 20.773], [3.281, 4.116, 16.816], [3.397, 1.248, 16.829], [6.968, 4.324, 15.133], [8.38, 0.861, 22.594], [10.132, 7.252, 22.168], [1.38, 8.548, 22.544], [6.632, 7.255, 22.17], [10.077, 10.25, 17.061], [8.376, 8.546, 22.545], [4.775, 9.032, 15.629], [1.225, 5.011, 15.0], [1.289, 1.767, 18.191], [9.083, 9.062, 14.355], [10.077, 4.166, 16.908], [1.331, 9.856, 12.889], [7.291, 8.331, 14.93], [3.109, 7.049, 14.844], [6.335, 9.877, 15.282], [8.183, 0.134, 15.126], [6.514, 10.433, 17.028], [2.819, 6.744, 17.547], [6.399, 2.741, 16.367], [8.487, 5.546, 15.437], [8.337, 9.81, 10.604], [6.179, 3.228, 13.416], [8.381, 0.543, 17.095], [5.19, 1.394, 16.682], [9.037, 1.302, 13.876], [6.654, 4.555, 12.077], [10.491, 3.645, 15.257]]}, "run_times": ["melt and quench of 2 cells with the learned potential PET-MAD, 64 runs (164 atoms): 2,020 to 6,448 s each on 4 vCPUs (AMD EPYC, Intel Xeon).", "r²SCAN relaxation, 128 runs (164 atoms): 102 to 666 s each on 16 vCPUs (AMD EPYC, Intel Xeon).", "HSE06 single point, 4 runs (164 atoms): 408 to 1,128 s each on 16 vCPUs (AMD EPYC, Intel Xeon)."]}